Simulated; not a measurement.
{"formula": "Sr3Fe2O6", "space_group": "I4/mmm", "property": "infrared spectrum", "method": {"name": "PBEsol+U (U = 3.5 eV on Fe), from the harmonic vibrations at Γ and the Born charges", "program": "dft", "known_error": "In our tests of r²SCAN on 200 measured infrared and Raman lines of 41 crystals, half of the frequencies were within 1.6% and nine in ten within 7%, soft ones worst, but no intensity was compared with a measurement; none of those tests was in PBEsol+U."}, "notes": ["By symmetry, the optical modes are 4A1g + B1g + 5Eg, seen in Raman spectra alone; 4A2u + 5Eu, seen in infrared spectra alone; and B2u, seen in neither.", "The magnetic order has less symmetry than the atoms, and the modes are averaged over its domains, so any splitting that it causes is left out.", "The lines are at their harmonic, transverse frequencies. Stability away from Γ wasn't calculated. Only some are described one by one, mostly the strongest. Intensities are areas, averaged over directions and for a mole of the formula as it's written. A relative one has the largest as 100, and is null where symmetry forbids the line. Brackets give the direction of the field that is absorbed. Only the main shares of the kinetic energy are given. A line with no motion named may still stretch bonds.", "The remaining notes are on the crystal's structure and ground state.", "In our tests on oxides, the gap in r²SCAN with a U missed measured ones by 0.5 eV on average, and was about as often too wide as too narrow.", "r²SCAN+U can choose the wrong magnetic order, or give one to a crystal that really has none."], "caution": "The crystal's structure or ground state is in some doubt; see the notes after the results.", "structure": {"cell": {"a": 3.899, "c": 20.02}, "sites": [["Sr", "2a", 0, 0, 0], ["Sr", "4e", 0, 0, 0.1805], ["Fe", "4e", 0, 0, 0.3977], ["O", "4e", 0, 0, 0.3033], ["O", "8g", 0, 0.5, 0.0843]], "relaxed_in": "r²SCAN+U (U = 2.5 eV on Fe)", "starting_structure": "a calculated one from the Materials Project"}, "values": {"infrared_active_lines": 9, "strongest_line_cm-1": 292, "its_intensity_km_per_mol": 3597, "total_intensity_km_per_mol": 8787, "highest_polar_longitudinal_frequency_cm-1": 674, "lines": [{"frequency_cm-1": 83, "symmetry": "Eg", "relative_intensity": null, "raman_active": true, "kinetic_energy": "Sr 72%, Fe 20%"}, {"frequency_cm-1": 108, "symmetry": "Eu (⊥ c)", "relative_intensity": 7, "raman_active": false, "kinetic_energy": "Sr 94%"}, {"frequency_cm-1": 156, "symmetry": "Eu (⊥ c)", "relative_intensity": 20, "raman_active": false, "kinetic_energy": "O 51%, Sr 36%"}, {"frequency_cm-1": 176, "symmetry": "A2u (∥ c)", "relative_intensity": 9, "raman_active": false, "kinetic_energy": "Sr 60%, O 23%, Fe 17%"}, {"frequency_cm-1": 203, "symmetry": "A2u (∥ c)", "relative_intensity": 7, "raman_active": false, "kinetic_energy": "Sr 79%"}, {"frequency_cm-1": 292, "symmetry": "Eu (⊥ c)", "relative_intensity": 100, "raman_active": false, "kinetic_energy": "O 73%, Fe 24%"}, {"frequency_cm-1": 368, "symmetry": "A2u (∥ c)", "relative_intensity": 19, "raman_active": false, "kinetic_energy": "O 60%, Fe 38%"}, {"frequency_cm-1": 531, "symmetry": "Eu (⊥ c)", "relative_intensity": 57, "raman_active": false, "kinetic_energy": "O 95%", "motion": "stretches Fe–O"}, {"frequency_cm-1": 609, "symmetry": "A2u (∥ c)", "relative_intensity": 22, "raman_active": false, "kinetic_energy": "O 89%", "motion": "stretches Fe–O"}, {"frequency_cm-1": 634, "symmetry": "A1g", "relative_intensity": null, "raman_active": true, "kinetic_energy": "O 85%", "motion": "stretches Fe–O"}], "all_absorbing_lines_cm-1": [108, 156, 176, 203, 218, 292, 368, 531, 609], "their_relative_intensities": [7, 20, 9, 7, 2, 100, 19, 57, 22]}, "ground_state": {"method": "r²SCAN+U", "program": "dft", "energy_above_hull_meV_per_atom": 0, "magnetic_order": "antiferromagnetic"}, "notes_on_the_results": {"notes": ["Perturbation theory here doesn't take r²SCAN+U with spin, so the crystal was relaxed again in PBEsol+U, with a U of 3.5 eV on Fe. These results are for that crystal, and the structure that is given is the one from which it began. The new cell is 1.8% smaller, and its gap on the k-mesh is 1.83 eV.", "The Born charges, as means over directions and each element's atoms, are 2.48 for Sr, 3.36 for Fe and −2.36 for O.", "The remaining notes are on the crystal's structure and ground state.", "Learned potentials relaxed some other structures of this formula and put them higher, and DFT didn't calculate them, so one may still be lower."]}, "run_times": {"this_property": ["PBEsol+U single point (22 atoms, 32 k-points, spin-polarised): 22 s on 4 vCPUs (AMD EPYC).", "PBEsol+U single point (22 atoms, 128 k-points, spin-polarised): 19 s on 16 vCPUs (AMD EPYC).", "PBEsol+U relaxation (22 atoms, 32 k-points, spin-polarised, 8 steps): 2.0 min on 16 vCPUs (AMD EPYC).", "PBEsol+U single point with band energies, 2 runs (22 atoms, 128 k-points, spin-polarised): 13 s (bands at 62 k-points) and 25 s (bands at 28 k-points) on 16 vCPUs (AMD EPYC).", "PBEsol+U DFPT Γ-point phonons, permittivity and Born charges with their ground state (22 atoms, 75 k-points, 144-point k-mesh for the field's response in a reduced basis, spin-polarised): 50 min on 16 vCPUs (Intel Xeon).", "Together these used 14 vCPU-hours."]}}